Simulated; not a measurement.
{"material": "amorphous B₅₈Si₄₂ oxynitride with 7% N", "family": "silicate glasses and oxynitrides", "design": {"base": "Si", "second": "B", "second_percent": 58, "third": null, "third_percent": 0, "fourth": null, "fourth_percent": 0, "nitrogen": 7}, "nominal_atomic_percent": {"B": 21.87, "N": 4.36, "O": 57.93, "Si": 15.84}, "method": "One cell of this glass, which learned potentials quenched from the melt and DFT then relaxed. One cell's values scatter about the glass's. Springs kept the hot anions from pairing. So fast a quench leaves more disorder than a real glass has, and the composition may really crystallise or unmix. VASP then calculated the cells in r²SCAN+rVV10 at one k-point, without spin. A cell counts as relaxed if no force is over 0.15 eV/Å. A learned potential proposes how the ions follow a strain or a field, and directions in which it slides are pinned. That can leave one cell's modulus a fifth too high. The moduli are Voigt's averages, an upper bound. Neighbours are counted within 1.32 times the cation's usual distance to its three nearest anions, and their means are over the cations. The mean bond length averages each kind of bond's median. The formation energy is from the elements' crystals and molecules, whose runs had their own cutoff and k-meshes, with no correction. The electrons' responses are plain r²SCAN's. The spectrum is of independent electrons on a finer mesh, with the empty bands raised by HSE06's shift. Tauc's line is fitted where α is 30,000 to 200,000 per cm, and no gap is given where it ends well below the cells' lowest transitions. The index is at 633 nm, from ε∞ in a finite field, with that spectrum's dispersion.", "check_against_measurements": {"summary": "Against measurements on dense films and bulk glasses of oxides and oxynitrides, this method's mean error, and its root-mean-square error in a change, were: density 1% low and 5% (45 cases); Young's modulus 18% low and 21% (29 cases); index 1% high and 3% (34 cases); dielectric constant κ 3% low and 37% (76 cases); Tauc gap 13% low and 23% (31 cases, and 1 with no value). Over amorphous materials of all sorts, they were 1% high and 2% for 50 bond lengths, and 1% high and 13% for 53 coordination numbers. No formation energy or thermal conductivity was compared.", "properties": {"density": {"bar": "met", "least_change_taken_as_resolved": "12%"}, "Young's modulus": {"bar": "missed, with an error in a change of 21% (23% among films), against a bar of 11% and 64% for predicting no change", "least_change_taken_as_resolved": "26%"}, "refractive index": {"bar": "missed, with an error in a change of 4.1% among films, against a bar of 3.5% and 19% for predicting no change", "least_change_taken_as_resolved": "7%"}, "dielectric constant κ": {"bar": "missed, with an error in a change of 37% (45% among films), against a bar of 15% and 90% for predicting no change", "least_change_taken_as_resolved": "57%"}, "Tauc gap": {"bar": "missed, with an error in a change of 23%, against a bar of 9% and 39% for predicting no change", "least_change_taken_as_resolved": "26%"}, "mean bond length": {"bar": "missed, with an error in a change of 2.7% among films, against a bar of 2% and 22% for predicting no change", "least_change_taken_as_resolved": "4%"}, "mean coordination number": {"bar": "missed, with an error in a change of 13% (15% among films), against a bar of 10% and 69% for predicting no change", "least_change_taken_as_resolved": "17%"}}}, "atoms_in_the_cell": {"B": 22, "N": 4, "O": 59, "Si": 16}, "density_g_per_cm3": 2.105, "youngs_modulus_gpa": 39.346, "mean_coordination": 3.421, "mean_bond_length_angstrom": 1.497, "formation_energy_ev_per_atom": -2.599, "static_dielectric_constant": 3.869, "refractive_index": 1.506, "tauc_gap_ev": 5.877, "bulk_modulus_gpa": 27.533, "shear_modulus_gpa": 15.591, "electronic_dielectric_constant": 2.241, "hse06_gap_between_levels_at_gamma_ev": 5.588, "failures": [], "structure_from_the_learned_potential": {"cubic_cell_side_angstrom": 10.905, "positions_angstrom": {"B": [[1.349, 0.298, 5.748], [10.108, 8.806, 2.428], [5.238, 7.489, 9.95], [4.479, 10.47, 6.034], [3.022, 7.09, 9.081], [9.788, 4.708, 2.276], [2.231, 5.039, 9.885], [9.718, 8.07, 6.184], [5.707, 2.725, 0.761], [8.887, 6.772, 2.945], [7.394, 1.541, 5.839], [5.56, 6.277, 6.333], [3.473, 10.211, 2.353], [2.465, 5.478, 1.396], [1.162, 8.747, 5.462], [0.857, 0.525, 10.46], [9.388, 4.819, 9.111], [0.318, 2.742, 2.851], [10.228, 7.078, 8.376], [0.501, 8.889, 9.848], [1.93, 1.181, 1.849], [10.365, 2.626, 10.019]], "N": [[0.479, 10.319, 9.682], [2.893, 0.592, 2.694], [6.436, 6.884, 9.339], [0.611, 0.352, 6.905]], "O": [[6.061, 6.882, 5.235], [6.419, 2.217, 6.497], [1.998, 7.726, 5.836], [8.163, 2.128, 4.875], [6.354, 5.435, 7.052], [7.817, 6.121, 3.467], [6.997, 2.648, 0.302], [9.874, 6.065, 2.348], [2.83, 9.253, 1.641], [1.519, 0.555, 0.698], [10.544, 1.822, 3.588], [2.091, 6.103, 9.003], [10.851, 4.045, 2.774], [6.671, 9.477, 4.374], [9.053, 10.659, 4.158], [8.304, 1.553, 2.32], [0.46, 1.682, 9.633], [3.314, 4.58, 1.971], [0.491, 8.444, 2.594], [10.221, 3.721, 9.261], [5.468, 4.45, 9.342], [7.552, 0.211, 6.173], [5.495, 3.02, 2.064], [8.249, 8.365, 0.022], [7.095, 9.846, 1.853], [1.64, 9.976, 5.109], [2.31, 6.732, 1.904], [1.958, 1.411, 5.165], [9.795, 9.825, 1.562], [9.671, 2.297, 0.219], [4.273, 6.561, 6.71], [2.848, 3.908, 9.449], [7.605, 9.462, 8.656], [5.326, 5.085, 3.571], [4.376, 0.468, 5.011], [4.427, 2.317, 8.192], [3.994, 6.951, 10.054], [9.992, 6.033, 9.214], [1.771, 5.142, 0.255], [9.042, 8.13, 3.006], [3.794, 2.897, 4.006], [10.728, 8.516, 5.414], [8.194, 0.063, 10.699], [10.802, 8.235, 8.806], [1.415, 2.412, 2.142], [4.739, 10.012, 2.741], [9.802, 7.028, 7.083], [1.051, 8.22, 0.001], [8.06, 4.651, 8.902], [3.055, 8.158, 8.223], [9.25, 0.668, 8.391], [4.644, 2.525, 10.832], [8.503, 8.656, 6.007], [4.956, 10.882, 7.236], [8.688, 4.131, 1.711], [6.673, 1.068, 8.842], [4.168, 9.145, 5.92], [5.617, 8.746, 10.37], [5.826, 7.599, 2.71]], "Si": [[1.667, 8.165, 1.508], [6.242, 6.397, 3.72], [5.618, 1.384, 7.66], [4.338, 3.309, 9.446], [8.37, 2.648, 1.141], [7.996, 9.921, 5.159], [6.082, 9.19, 2.904], [7.92, 0.102, 9.097], [6.606, 5.342, 8.645], [10.848, 0.369, 8.32], [7.13, 8.377, 9.755], [3.269, 1.362, 4.223], [8.335, 9.774, 0.864], [3.39, 7.931, 6.636], [4.435, 3.907, 2.917], [9.027, 1.321, 3.752]]}}, "structure_relaxed_by_dft": {"cubic_cell_side_angstrom": 11.0, "positions_angstrom": {"B": [[1.357, 0.355, 5.839], [10.191, 8.838, 2.438], [5.295, 7.554, 9.998], [4.521, 10.574, 6.083], [3.042, 7.175, 9.147], [9.842, 4.708, 2.288], [2.293, 5.103, 9.953], [9.803, 8.169, 6.257], [5.746, 2.784, 0.769], [8.947, 6.8, 2.953], [7.453, 1.515, 5.881], [5.626, 6.368, 6.387], [3.498, 10.3, 2.385], [2.495, 5.514, 1.399], [1.182, 8.855, 5.56], [0.877, 0.542, 10.557], [9.495, 4.884, 9.184], [0.281, 2.732, 2.914], [10.324, 7.175, 8.479], [0.531, 8.999, 9.939], [1.927, 1.175, 1.886], [10.431, 2.65, 10.11]], "N": [[0.531, 10.433, 9.752], [2.914, 0.589, 2.722], [6.511, 6.944, 9.416], [0.583, 0.469, 6.97]], "O": [[6.115, 6.93, 5.258], [6.511, 2.203, 6.584], [2.041, 7.827, 5.885], [8.19, 2.095, 4.887], [6.422, 5.53, 7.112], [7.849, 6.171, 3.456], [7.04, 2.635, 0.327], [9.921, 6.07, 2.354], [2.834, 9.326, 1.711], [1.537, 0.586, 0.703], [10.597, 1.822, 3.665], [2.093, 6.203, 9.124], [10.891, 4.034, 2.806], [6.713, 9.55, 4.394], [9.094, 10.727, 4.168], [8.394, 1.54, 2.324], [0.438, 1.702, 9.733], [3.314, 4.639, 2.05], [0.484, 8.481, 2.589], [10.297, 3.765, 9.376], [5.59, 4.483, 9.395], [7.607, 0.178, 6.209], [5.538, 3.107, 2.067], [8.303, 8.413, 0.034], [7.153, 9.887, 1.869], [1.653, 10.099, 5.252], [2.314, 6.787, 1.849], [1.989, 1.433, 5.202], [9.857, 9.863, 1.578], [9.706, 2.295, 0.187], [4.349, 6.684, 6.781], [2.961, 4.031, 9.445], [7.689, 9.516, 8.746], [5.353, 5.14, 3.598], [4.398, 0.464, 5.046], [4.523, 2.329, 8.297], [4.052, 7.015, 10.079], [10.124, 6.09, 9.281], [1.856, 5.113, 0.242], [9.134, 8.156, 3.034], [3.84, 2.893, 4.006], [10.84, 8.617, 5.518], [8.256, 0.015, 10.803], [10.886, 8.334, 8.928], [1.378, 2.385, 2.211], [4.778, 10.098, 2.748], [9.87, 7.158, 7.192], [1.097, 8.343, 10.996], [8.166, 4.745, 8.942], [3.055, 8.243, 8.281], [9.337, 0.636, 8.502], [4.68, 2.637, 10.928], [8.58, 8.728, 6.013], [5.003, 0.004, 7.28], [8.751, 4.125, 1.703], [6.752, 1.024, 8.921], [4.216, 9.245, 5.995], [5.673, 8.812, 10.436], [5.852, 7.668, 2.746]], "Si": [[1.681, 8.24, 1.509], [6.279, 6.451, 3.74], [5.696, 1.381, 7.749], [4.425, 3.376, 9.506], [8.429, 2.637, 1.141], [8.042, 9.99, 5.179], [6.116, 9.265, 2.922], [8.002, 0.063, 9.195], [6.701, 5.412, 8.702], [10.946, 0.393, 8.404], [7.197, 8.433, 9.846], [3.297, 1.364, 4.252], [8.394, 9.822, 0.879], [3.43, 8.03, 6.699], [4.463, 3.95, 2.948], [9.082, 1.3, 3.774]]}}, "run_times": ["melt and quench on the learned potential PET-MAD-S 1.6 (with VASP's single points, to correct its pressure), 6 runs (98 to 103 atoms): 5,939 to 7,360 s each on 4 vCPUs (AMD EPYC).", "r²SCAN+rVV10 relaxation in VASP, 6 runs (98 to 103 atoms): 276 to 641 s each on 16 vCPUs (AMD EPYC, Intel Xeon).", "r²SCAN response to a field in VASP, 4 runs (98 to 103 atoms): 962 to 1,649 s each on 16 vCPUs (AMD EPYC, Intel Xeon).", "r²SCAN+rVV10 force constants in VASP, 4 runs (98 to 103 atoms): 497 to 801 s each on 16 vCPUs (AMD EPYC).", "r²SCAN+rVV10 elastic constants in VASP, 5 runs (98 to 103 atoms): 677 to 1,510 s each on 16 vCPUs (AMD EPYC).", "HSE06 levels in VASP, 4 runs (98 to 103 atoms): 98 to 146 s each on 16 vCPUs (AMD EPYC, Intel Xeon).", "r²SCAN optical spectrum in VASP, 4 runs (98 to 103 atoms): 524 to 787 s each on 16 vCPUs (AMD EPYC, Intel Xeon).", "r²SCAN response to a field in VASP (again, by damped steps, as the Born charges had missed their sum rule), 2 runs (98 to 101 atoms): 1,489 to 1,840 s each on 16 vCPUs (AMD EPYC).", "r²SCAN+rVV10 elastic constants in VASP, with no result: 973 s on 16 vCPUs (AMD EPYC)."]}